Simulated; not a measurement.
{"formula": "CePt3Al5", "space_group": "Pnma", "property": "a calculation that gave no result", "of": {"calculation": "small strains"}, "method": {"name": "small strains, for the crystal as relaxed in r²SCAN", "program": "The DFT code for the ground state"}, "notes": ["The remaining notes are on the crystal's structure and ground state.", "r²SCAN leaves the 4f electron of trivalent Ce at the Fermi level, which can make an insulator a metal. A partly filled 4f shell has several states in r²SCAN, and a calculation can end in one that is up to 0.1 eV per atom above the lowest.", "r²SCAN can give a metal moments that are too large, or that the real one lacks, and can choose the wrong order."], "caution": "The crystal's structure or ground state is in some doubt; see the notes after the results.", "structure": {"cell": {"a": 20.651, "b": 4.142, "c": 7.32}, "sites": [["Ce", "4c", 0.1401, 0.25, 0.1173], ["Pt", "4c", 0.2379, 0.25, 0.6187], ["Pt", "4c", 0.4157, 0.25, 0.9214], ["Pt", "4c", 0.4279, 0.25, 0.3377], ["Al", "4c", 0.0171, 0.25, 0.3872], ["Al", "4c", 0.1173, 0.25, 0.6443], ["Al", "4c", 0.2914, 0.25, 0.9276], ["Al", "4c", 0.2996, 0.25, 0.3126], ["Al", "4c", 0.4927, 0.25, 0.6319]], "relaxed_in": "r²SCAN", "starting_structure": "a measured one from the Crystallography Open Database"}, "ground_state": {"method": "r²SCAN", "program": "dft", "energy_above_hull_meV_per_atom": 0, "magnetic_order": "antiferromagnetic", "kind_of_order_is_decided_in_this_method": false}, "notes_on_the_results": {"notes": ["A strained cell's electrons did not reach self-consistency.", "The remaining notes are on the crystal's structure and ground state.", "The magnetic order is undecided, since the lowest states are too close to rank with confidence."]}, "run_times": {"this_calculation": ["r²SCAN relaxation in a fixed cell for the elastic constants, with its SCF unconverged, 15 runs (72 atoms, 60 k-points, spin-polarised): 30 to 90 min each on 16 vCPUs (Intel Xeon), summing to 15 h.", "r²SCAN relaxation in a fixed cell for the elastic constants, 7 runs (72 atoms, 60 k-points, spin-polarised): from 31 min to 2.6 h (both of those: 5 steps) on 16 vCPUs (Intel Xeon), summing to 9.1 h.", "Together these used 379 vCPU-hours."]}}